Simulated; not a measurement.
{"formula": "CdGaSbO5", "space_group": "C2/c", "property": "spin–orbit splittings at the band edges", "method": {"name": "r²SCAN with spin–orbit coupling", "program": "dft", "known_error": "In our tests on 11 semiconductors with no atom heavier than tellurium, r²SCAN's split-off energies were typically 5% under the measured ones (in Carrier and Wei, arXiv:cond-mat/0403409), while its gaps are usually too narrow, and its spin splittings have had only one test against measurement (Sakano et al., arXiv:1205.3005)."}, "notes": ["The bands, and so the gap, were made self-consistent with spin–orbit coupling, with no atom moved.", "The crystal has an inversion, which with time reversal keeps every level twofold, so no band's spins are split.", "The remaining notes are on the crystal's structure and ground state.", "The gap of an oxide of Zn, Cd, In or tetravalent Sn in r²SCAN is often half the real one."], "structure": {"cell": {"a": 6.619, "b": 9.046, "c": 7.338, "beta": 114.31}, "sites": [["Cd", "4e", 0, 0.3361, 0.25], ["Ga", "4e", 0, 0.6862, 0.25], ["Sb", "4a", 0, 0, 0], ["O", "4e", 0, 0.0839, 0.25], ["O", "8f", 0.1177, 0.1972, 0.6147], ["O", "8f", 0.1886, 0.446, 0.9275]], "relaxed_in": "r²SCAN", "starting_structure": "a calculated one from the Alexandria database"}, "values": {"r²SCAN_gap_without_the_coupling_eV": 2.26, "r²SCAN_gap_with_the_coupling_eV": 2.27, "valence_top_at": "Γ", "conduction_bottom_at": "Γ", "valence_spin_splitting_meV": 0, "valence_spin_splitting_coefficient_α_eV_Å": 0, "conduction_spin_splitting_meV": 0, "conduction_spin_splitting_coefficient_α_eV_Å": 0}, "ground_state": {"method": "r²SCAN", "program": "dft", "energy_above_hull_meV_per_atom": 21, "magnetic_order": "none"}, "notes_on_the_results": {"notes": ["Without the coupling, neither edge is a threefold level that lies clear of the other bands, so no split-off energy is given."]}, "run_times": {"this_property": ["r²SCAN+SOC single point with band energies (16 atoms, 48 k-points, with a search for the band edges over many further k-points): 18 s on 16 vCPUs (Intel Xeon)."]}}